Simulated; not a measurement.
{"material": "amorphous SiO₂/largely crystalline HfO₂ with an oxide layer of 75% Zr and 25% Gd", "family": "dipole layers between amorphous silica and largely crystalline hafnia", "design": {"dopant": "Gd", "codopant": "Zr", "share": 75}, "added_cations_1e14_per_cm2": {"Gd": 1.81, "Zr": 5.44}, "method": "Learned potentials made this structure. NEP89 quenched the two films, and PET-MAD relaxed them, and then, with every mass set to 25 u, melted the middle of the stack at 5000 K, held it at 3200 K for 4.5 ps, cooled it to 1400 K in 9 ps and then to 100 K, and relaxed it. r²SCAN in VASP at 420 eV (PAW, Γ point, dipole correction) then relaxed it for up to 12 steps, towards 0.12 eV/Å. Atoms tagged 0 stayed where the potentials put them, and those tagged 2 moved as one body. A threshold shift is the vacuum step of a blank, which is the same stack with a layer of HfO₂, less this stack's. The learned potential is poor for open 4f shells, so it melted Y in place of Gd, and only the DFT relaxation tells the two apart. There Gd is trivalent, with its 4f electrons held in the core, so their levels are left out of the gap. Our DFT code has no PAW file of Eu, Gd or Yb with 4f in the core, so VASP calculated these cells. The undoped ones are our DFT code's.", "check_against_measurements": "This method missed its check: for six elements, differences between mean shifts were 0.32 V off, where 0.25 was allowed and predicting no change gives 0.44. That supports a large change's direction, and not its size. The other quantities are unchecked. Measured with Gd alone, in other stacks: about −0.35 V from a cap of unknown dose, though +0.11 V without the gate's silicon overlayer (Caraveo-Frescas et al., Applied Physics Letters, 2012). No measured shift was compared for Zr.", "limits": "There is no silicon channel, gate metal or fixed charge, and the layer was put at the interface by hand. The potentials have no explicit long-range electrostatics. PET-MAD's energies favour large dipoles more than r²SCAN's do, so it probably exaggerates differences between layers. The slab's free faces can set its gap. The melt's height is fixed by an assumed volume for each oxide, which the added thickness mostly repeats.", "note": "This is one small glass. Its step scatters from glass to glass by 0.6 to 1.2 V, depending on the layer, so only the mean of many is a prediction. A state's shares are of its weight inside VASP's PAW spheres, and another division would give other shares.", "zero_of_the_shifts": "The blank only adds HfO₂ to HfO₂, which should shift nothing, yet its vacuum step lies 0.26 ± 0.05 V from that of the stack with no layer, for an unknown cause. So the zero of these shifts is unsure by about that much, and those from the blank were mostly more negative than the measured ones. This layer's mean shift is negative from the blank and positive from the stack with no layer, so the calculation doesn't show which way it moves a threshold.", "threshold_shift_of_all_cells_V": {"mean": -0.094, "standard_error": 0.072, "cells": 128, "mean_from_the_stack_with_no_layer": 0.171}, "r2SCAN": {"vacuum_step_hafnia_less_silica_eV": -1.713, "slab_gap_eV": 4.201, "highest_filled_state_shares": {"O": 0.92, "Si": 0.0, "Hf": 0.02, "Zr": 0.03, "Gd": 0.03}, "lowest_empty_state_shares": {"O": 0.14, "Si": 0.0, "Hf": 0.85, "Zr": 0.01, "Gd": 0.0}, "threshold_shift_V": 0.22, "largest_force_left_eV_per_angstrom": 0.087, "dopants": {"Gd": {"effective_coordination_number": 4.48, "oxygen_bond_angstrom": 2.252, "share_of_its_oxygens_on_Si": 0.5, "share_of_its_oxygens_on_Hf": 0.38}, "Zr": {"effective_coordination_number": 4.98, "oxygen_bond_angstrom": 2.07, "share_of_its_oxygens_on_Si": 0.22, "share_of_its_oxygens_on_Hf": 0.65}}, "Si_O_Si_bridges": 43, "oxygens_on_one_Si": 10, "O_O_bonds": 0}, "HSE06_on_that_structure": {"slab_gap_eV": 5.281}, "structure_from_the_learned_potentials": {"cell_angstrom": [10.5, 10.5, 29.0], "elements": "O Si Si O O Si Si O O Si O O Si O O O O O Si O O O O O O O O O Si O O Si O O O Si Si O O O Si O O O Si O O Si O O Si Si Si O Si O O O O Si O O Si Si Si O Si Si O O O O Hf Hf O Hf Hf O O O Hf Hf O O O O O O O O O O Hf O O O Hf Hf Hf O O O O O O Hf O Hf O O O O O O O O O Hf Hf Hf O O O Hf O O O Hf O O Hf Hf Hf O O Hf O O Hf O O Hf O Hf O O Zr O O O O O O Zr O Zr O Zr O Gd Zr O O O Gd Zr O", "tags": "10001011111010010011000010101010111011110000100001011100011010100010011012111211221212221212222112122111222112121122222121111112121121222211112211111111111111111111111", "positions_angstrom": [[10.205, 0.107, 9.86], [2.773, 7.508, 6.01], [5.548, 6.995, 6.814], [3.584, 1.217, 7.755], [2.786, 0.813, 10.295], [3.217, 6.475, 8.521], [10.356, 5.145, 10.537], [4.804, 3.274, 14.071], [4.95, 10.119, 9.566], [5.937, 7.969, 12.511], [7.591, 2.599, 9.196], [2.497, 7.604, 7.61], [2.435, 1.276, 11.811], [8.548, 8.969, 5.852], [0.393, 4.509, 6.589], [10.345, 9.126, 12.053], [6.854, 7.806, 7.326], [10.115, 5.268, 8.952], [4.054, 0.948, 9.28], [4.324, 7.928, 12.258], [9.142, 8.653, 8.423], [6.147, 5.694, 6.053], [2.276, 0.732, 5.623], [8.913, 0.657, 7.39], [1.424, 4.747, 10.738], [10.33, 0.14, 5.245], [9.506, 4.047, 11.375], [8.212, 4.478, 7.296], [10.112, 0.177, 11.496], [4.796, 1.503, 5.473], [7.518, 3.636, 13.079], [2.027, 4.667, 6.543], [3.174, 6.854, 10.051], [8.799, 0.629, 12.25], [4.927, 2.224, 9.733], [0.05, 9.358, 8.843], [6.08, 3.286, 9.369], [5.971, 0.571, 11.866], [6.578, 8.601, 11.14], [1.812, 7.403, 12.147], [6.69, 4.342, 6.753], [7.545, 0.778, 5.129], [4.416, 7.71, 5.858], [2.776, 3.269, 6.133], [6.254, 10.121, 10.581], [5.593, 3.934, 7.896], [2.401, 5.958, 5.575], [9.656, 5.201, 7.404], [9.346, 6.672, 6.794], [0.827, 1.149, 12.013], [8.824, 0.057, 5.857], [2.322, 4.339, 12.015], [0.511, 7.87, 11.298], [0.894, 8.338, 9.784], [1.202, 10.078, 5.95], [2.55, 5.073, 8.031], [4.798, 6.534, 8.175], [10.03, 6.6, 11.168], [6.062, 4.269, 10.661], [6.364, 1.635, 5.886], [6.69, 0.488, 15.474], [6.475, 1.238, 7.468], [9.088, 3.982, 12.945], [3.366, 1.736, 6.24], [7.773, 1.135, 8.452], [0.888, 9.844, 7.541], [3.26, 6.941, 11.631], [8.456, 7.984, 7.118], [6.737, 3.186, 5.641], [2.872, 2.856, 11.888], [7.49, 0.046, 9.607], [1.851, 8.677, 5.357], [1.129, 3.121, 19.74], [4.551, 2.218, 23.445], [8.815, 8.224, 14.761], [6.252, 0.751, 17.437], [9.929, 5.864, 18.393], [2.8, 1.069, 23.869], [2.863, 2.085, 20.04], [1.014, 4.472, 18.242], [2.798, 10.135, 22.342], [6.303, 10.134, 22.34], [6.489, 7.547, 19.315], [4.55, 3.47, 21.863], [7.119, 5.073, 15.581], [6.303, 8.761, 23.81], [9.801, 8.76, 23.821], [8.062, 8.722, 21.859], [9.603, 7.44, 19.73], [2.798, 6.322, 23.87], [3.76, 7.066, 19.111], [4.551, 0.746, 22.054], [9.798, 4.88, 22.346], [8.05, 5.998, 22.05], [6.302, 1.069, 23.868], [9.857, 4.938, 16.221], [8.139, 3.474, 19.809], [4.55, 7.468, 23.442], [4.524, 3.365, 19.791], [1.042, 8.722, 21.859], [8.053, 3.472, 21.861], [3.763, 1.388, 16.578], [6.37, 9.936, 20.302], [1.192, 7.044, 18.345], [1.05, 0.749, 22.053], [2.797, 4.881, 22.348], [4.549, 5.996, 22.055], [0.83, 8.629, 19.613], [4.749, 9.825, 18.018], [6.302, 3.51, 23.816], [1.204, 1.527, 18.275], [8.053, 0.749, 22.05], [5.04, 1.647, 18.947], [2.704, 9.705, 19.884], [1.049, 3.471, 21.866], [2.796, 8.761, 23.81], [6.3, 6.32, 23.869], [8.053, 2.216, 23.444], [6.3, 4.882, 22.345], [8.589, 6.277, 15.226], [4.552, 8.721, 21.859], [2.789, 4.642, 20.172], [4.105, 4.081, 17.969], [7.953, 8.75, 19.671], [9.853, 2.866, 13.867], [7.733, 2.051, 18.39], [9.129, 7.248, 17.068], [8.052, 7.468, 23.441], [9.502, 2.083, 16.57], [9.796, 3.508, 23.82], [10.36, 8.583, 16.092], [3.19, 0.77, 18.494], [1.047, 7.469, 23.443], [6.297, 4.26, 20.224], [9.797, 6.316, 23.871], [9.801, 10.13, 22.344], [9.8, 1.065, 23.871], [1.048, 5.997, 22.055], [4.832, 8.602, 19.642], [0.382, 9.572, 17.84], [1.547, 4.671, 13.356], [2.778, 5.654, 18.256], [2.8, 3.511, 23.821], [1.05, 2.215, 23.448], [7.982, 10.045, 18.03], [0.912, 7.167, 15.31], [5.815, 4.491, 12.628], [2.954, 5.356, 16.172], [6.046, 2.75, 16.602], [9.826, 9.999, 20.147], [9.418, 5.41, 13.654], [9.801, 2.179, 19.901], [9.797, 4.708, 20.208], [9.675, 0.844, 18.383], [6.362, 6.424, 12.856], [4.02, 3.311, 15.99], [3.111, 0.546, 13.062], [7.878, 3.509, 16.594], [6.187, 9.024, 13.702], [8.144, 10.099, 14.005], [0.369, 1.827, 15.134], [1.89, 3.054, 15.529], [8.186, 4.683, 18.199], [3.644, 5.373, 12.086], [5.09, 0.68, 13.767], [1.195, 5.165, 15.205], [10.33, 10.386, 15.101]]}, "structure_after_r2SCAN": {"cell_angstrom": [10.5, 10.5, 29.0], "elements": "O Si Si O O Si Si O O Si O O Si O O O O O Si O O O O O O O O O Si O O Si O O O Si Si O O O Si O O O Si O O Si O O Si Si Si O Si O O O O Si O O Si Si Si O Si Si O O O O Hf Hf O Hf Hf O O O Hf Hf O O O O O O O O O O Hf O O O Hf Hf Hf O O O O O O Hf O Hf O O O O O O O O O Hf Hf Hf O O O Hf O O O Hf O O Hf Hf Hf O O Hf O O Hf O O Hf O Hf O O Zr O O O O O O Zr O Zr O Zr O Gd Zr O O O Gd Zr O", "tags": "10001011111010010011000010101010111011110000100001011100011010100010011012111211221212221212222112122111222112121122222121111112121121222211112211111111111111111111111", "positions_angstrom": [[10.279, 0.158, 9.818], [2.773, 7.508, 6.01], [5.548, 6.995, 6.814], [3.584, 1.217, 7.755], [2.83, 0.729, 10.31], [3.217, 6.475, 8.521], [10.378, 5.123, 10.52], [4.924, 3.134, 13.908], [4.969, 10.05, 9.498], [5.929, 7.894, 12.444], [7.592, 2.596, 9.195], [2.497, 7.604, 7.61], [2.507, 1.275, 11.797], [8.548, 8.969, 5.852], [0.393, 4.509, 6.589], [10.273, 9.159, 11.984], [6.854, 7.806, 7.326], [10.115, 5.268, 8.952], [4.078, 0.893, 9.258], [4.314, 7.945, 12.206], [9.142, 8.653, 8.423], [6.147, 5.694, 6.053], [2.276, 0.732, 5.623], [8.913, 0.657, 7.39], [1.464, 4.779, 10.663], [10.33, 0.14, 5.245], [9.606, 3.933, 11.3], [8.212, 4.478, 7.296], [10.138, 0.239, 11.435], [4.796, 1.503, 5.473], [7.483, 3.528, 12.807], [2.027, 4.667, 6.543], [3.163, 6.831, 10.057], [8.833, 0.739, 12.148], [4.964, 2.153, 9.728], [0.05, 9.358, 8.843], [6.068, 3.26, 9.337], [5.935, 0.447, 11.848], [6.611, 8.536, 11.09], [1.783, 7.455, 12.141], [6.69, 4.342, 6.753], [7.545, 0.778, 5.129], [4.416, 7.71, 5.858], [2.776, 3.269, 6.133], [6.258, 10.055, 10.537], [5.593, 3.934, 7.896], [2.401, 5.958, 5.575], [9.656, 5.201, 7.404], [9.346, 6.672, 6.794], [0.871, 1.169, 12.059], [8.824, 0.057, 5.857], [2.311, 4.309, 11.946], [0.47, 7.868, 11.285], [0.88, 8.332, 9.781], [1.202, 10.078, 5.95], [2.55, 5.073, 8.031], [4.798, 6.534, 8.175], [10.025, 6.574, 11.164], [5.98, 4.314, 10.552], [6.364, 1.635, 5.886], [7.024, 0.299, 15.319], [6.475, 1.238, 7.468], [9.049, 3.894, 12.836], [3.366, 1.736, 6.24], [7.773, 1.135, 8.452], [0.888, 9.844, 7.541], [3.223, 6.949, 11.634], [8.456, 7.984, 7.118], [6.737, 3.186, 5.641], [2.934, 2.854, 11.761], [7.504, 0.033, 9.6], [1.851, 8.677, 5.357], [1.538, 2.957, 19.412], [4.98, 2.046, 23.114], [9.06, 8.059, 14.601], [6.697, 0.538, 17.264], [10.317, 5.696, 18.147], [3.229, 0.897, 23.539], [3.286, 1.956, 19.731], [1.418, 4.301, 17.881], [3.227, 9.963, 22.011], [6.732, 9.962, 22.01], [6.926, 7.392, 19.001], [4.979, 3.299, 21.533], [7.347, 4.872, 15.451], [6.732, 8.589, 23.48], [10.23, 8.588, 23.491], [8.49, 8.551, 21.528], [10.031, 7.27, 19.485], [3.227, 6.15, 23.54], [4.192, 6.94, 18.775], [4.98, 0.574, 21.724], [10.227, 4.708, 22.016], [8.479, 5.826, 21.72], [6.73, 0.897, 23.538], [10.124, 4.848, 15.986], [8.56, 3.279, 19.483], [4.979, 7.296, 23.111], [4.949, 3.2, 19.488], [1.471, 8.55, 21.528], [8.482, 3.301, 21.531], [4.073, 1.181, 16.288], [6.824, 9.788, 19.962], [1.603, 6.834, 18.16], [1.478, 0.577, 21.722], [3.226, 4.71, 22.018], [4.978, 5.824, 21.725], [1.246, 8.461, 19.329], [5.161, 9.655, 17.744], [6.731, 3.338, 23.486], [1.649, 1.347, 18.03], [8.482, 0.577, 21.719], [5.438, 1.483, 18.655], [3.126, 9.555, 19.622], [1.478, 3.299, 21.535], [3.225, 8.589, 23.479], [6.729, 6.148, 23.538], [8.482, 2.044, 23.113], [6.729, 4.71, 22.015], [8.757, 6.149, 15.147], [4.98, 8.549, 21.528], [3.197, 4.495, 19.862], [4.558, 3.978, 17.716], [8.41, 8.572, 19.35], [9.674, 2.83, 13.927], [8.149, 1.857, 18.09], [9.481, 7.137, 16.913], [8.481, 7.296, 23.111], [9.977, 1.865, 16.299], [10.225, 3.336, 23.489], [10.667, 8.432, 15.824], [3.597, 0.59, 18.23], [1.476, 7.297, 23.112], [6.727, 4.071, 19.916], [10.226, 6.145, 23.54], [10.23, 9.958, 22.013], [10.229, 0.893, 23.54], [1.477, 5.825, 21.724], [5.284, 8.43, 19.343], [0.81, 9.375, 17.544], [1.406, 4.452, 13.243], [3.195, 5.509, 18.003], [3.229, 3.339, 23.49], [1.478, 2.043, 23.117], [8.446, 9.852, 17.719], [1.231, 6.98, 15.154], [5.805, 4.431, 12.518], [3.313, 5.159, 15.939], [6.404, 2.521, 16.332], [10.253, 9.822, 19.849], [9.293, 5.366, 13.453], [10.23, 2.023, 19.564], [10.229, 4.526, 19.902], [10.137, 0.687, 18.032], [6.321, 6.353, 12.759], [4.315, 3.142, 15.82], [3.084, 0.608, 13.129], [8.253, 3.246, 16.244], [6.228, 8.894, 13.668], [8.292, 9.884, 13.774], [0.651, 1.655, 14.615], [2.128, 2.843, 15.27], [8.63, 4.448, 17.895], [3.57, 5.39, 12.147], [5.155, 0.502, 13.84], [1.48, 4.955, 15.145], [10.631, 10.222, 14.817]]}, "run_times": ["melt and quench of 2 cells with the learned potential PET-MAD, 64 runs (167 atoms): 2,199 to 8,080 s each on 4 vCPUs (AMD EPYC, Intel Xeon).", "r²SCAN relaxation in VASP, 128 runs (167 atoms): 835 to 5,429 s each on 16 vCPUs (AMD EPYC, Intel Xeon).", "HSE06 single point in VASP, 4 runs (167 atoms): 1,705 to 3,071 s each on 16 vCPUs (AMD EPYC, Intel Xeon)."]}